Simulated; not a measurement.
{"formula": "La2NiO4", "space_group": "Cmce", "property": "pair of antisites", "of": {"defect": "La and Ni on each other's sites", "ends_as": "another defect, in which an exchanged atom lies far from the site that it was given", "charge": 0}, "method": {"name": "r²SCAN+U (U = 2.4 eV on Ni) supercell, relaxed in a fixed cell", "program": "dft", "known_error": "It wasn't checked against measurement; in seven tests a larger cell changed it by up to 0.34 eV, and may change it by more where the two atoms aren't neighbours or leave their sites."}, "notes": ["Two nearby atoms of unlike elements, from among La and Ni, were exchanged in an antiferromagnetic supercell of 84 atoms that repeats every 11.2 Å, and all atoms were relaxed in the fixed cell.", "Only the neutral defect was calculated, though in a crystal with a gap a charged one may cost less.", "The remaining notes are on the crystal's structure and ground state.", "In our tests on oxides of divalent Mn or Ni, the gap in r²SCAN with a U was mostly too narrow, by up to 1.8 eV.", "r²SCAN+U can choose the wrong magnetic order, or give one to a crystal that really has none."], "caution": "Some of these results are doubtful; see the notes after them.", "structure": {"cell": {"a": 5.475, "b": 12.444, "c": 5.609}, "sites": [["La", "8f", 0, 0.1366, 0.4874], ["Ni", "4a", 0, 0, 0], ["O", "8e", 0.25, 0.4865, 0.25], ["O", "8f", 0, 0.1778, 0.0527]], "relaxed_in": "r²SCAN+U (U = 2.4 eV on Ni)", "starting_structure": "a measured one from the Crystallography Open Database"}, "values": {"energy_to_exchange_two_nearby_atoms_eV": 4.3}, "ground_state": {"method": "r²SCAN+U", "program": "dft", "energy_above_hull_meV_per_atom": 10, "magnetic_order": "antiferromagnetic"}, "notes_on_the_results": {"notes": ["The cheapest pair is La–Ni (3.22 Å), whose exchange takes 4.30 eV.", "The exchanged Ni ends 1.1 Å from the site that it was given, so the energy is that of what the swap turns into, and not of a plain pair of antisites. The distances that shorten by 0.4 Å or more, to under 3.6 Å, are 1 La–O from 3.21 to 2.50 Å, 1 La–Ni from 3.98 to 3.19 Å, 1 Ni–O from 2.34 to 1.91 Å, 2 La–Ni from 4.02 to 3.36 Å, 1 Ni–Ni from 3.34 to 2.60 Å, 2 Ni–O from 2.53 to 2.03 Å and 5 more, which may include new bonds. Besides, 1 Ni, 1 La and 2 O move by 0.6 to 1.1 Å.", "The exchanged atoms' moments: Ni +1.6 μB, against +1.6 on its own site. Each is counted in a sphere whose size follows the atom's shortest bond, so part of a change can come from that. The crystal's gap in r²SCAN+U is 2.48 eV, and the swap leaves 1.0 empty states in it, about 1.9 eV above the valence band. Further empty levels lie down to about 0.2 eV under the conduction band.", "With a U, electrons can settle in several states. Those beside the swap weren't fully searched, and no start moved an electron between atoms, so a lower state may have been missed.", "A learned potential (PET-OMat) gave DFT its first guesses. It also pushed the atoms around this pair to look for other minima, and the lowest that it reached in that way led DFT to the form that counts. Also relaxed: La–Ni (3.22 Å) from its first guess, 0.16 eV higher; La–Ni (3.34 Å) from a pushed guess, 0.72 eV higher; La–Ni (3.34 Å) from its first guess, 1.11 eV higher."]}, "run_times": {"this_property": ["The learned potential PET-OMat, relaxations of a supercell with an antisite pair (84 atoms, 2 defect positions): 76 s on 16 vCPUs (Intel Xeon).", "r²SCAN+U relaxation in a fixed cell, 5 runs (84 atoms, 8 k-points, spin-polarised): from 1.7 min (5 steps) to 4.5 min (14 steps) on 16 vCPUs (AMD EPYC), summing to 13 min.", "r²SCAN+U single point, 5 runs (84 atoms, spin-polarised): from 88 s (8 k-points) to 2.9 min (16 k-points) on 16 vCPUs (AMD EPYC), summing to 9.2 min.", "r²SCAN+U single point, 2 runs (14 atoms, spin-polarised): 21 s (96 k-points) and 50 s (48 k-points) on 4 vCPUs.", "Together these used 6.2 vCPU-hours.", "Its runs, timed or not, include those on the perfect crystal."]}}